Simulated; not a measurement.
{"formula": "La8N5", "space_group": "C2/m", "property": "magnetic ground state among collinear orders", "method": {"name": "r²SCAN", "program": "dft", "known_error": "On metals with no moment on V to Ni or in an f shell in our tests, it told rightly whether a magnet has a net moment or is an antiferromagnet in 4 of 7, gave moments to 7 of 18 that have no magnetic order, and made weak magnets' moments several times too large. Its competing phases and elements may have used any of our builds. Put on one zero, their energies agreed within 0.13 meV per atom in nine of ten, but about one magnetic run in fifty ended in another state."}, "notes": ["The moments are spins alone, and a site's is that within a sphere whose radius is about 0.4 of its atom's shortest bond.", "A label such as La2 counts that element's sites, in the structure's order."], "caution": "Some of these results are doubtful; see the notes after them.", "values": {"magnetic_order": "antiferromagnetic", "kind_of_order_is_decided_in_this_method": true, "net_moment_μB_per_formula_unit": 0.0, "site_moments_μB": {"La2": [0.06, -0.06]}, "list_of_orders": [{"order": "the ground state's order", "energy_meV_per_magnetic_atom": -19.3}, {"order": "parallel spins", "energy_meV_per_magnetic_atom": -9.9}, {"order": "no moments", "energy_meV_per_magnetic_atom": 0}]}, "structure": {"cell": {"a": 12.74, "b": 7.327, "c": 9.005, "beta": 134.56}, "sites": [["La", "4i", 0.0218, 0, 0.7239], ["La", "4i", 0.4782, 0, 0.2882], ["La", "8j", 0.2121, 0.238, 0.2644], ["N", "2a", 0, 0, 0], ["N", "4h", 0, 0.2435, 0.5], ["N", "4i", 0.2532, 0, 0.5114]], "relaxed_in": "r²SCAN", "starting_structure": "a calculated one from the Alexandria database"}, "ground_state": {"method": "r²SCAN", "program": "dft", "energy_above_hull_meV_per_atom": 57}, "notes_on_the_results": {"notes": ["By their coarse meshes of k-points, the list's energies can be several meV off.", "Spins are opposed in all of the La2–La2 pairs at 3.45 Å. The spins form alternating (001) layers, 2.7 to 3.7 Å apart. Only some starts reach its moments, and DFT often gives such a metal moments that the real one lacks, so this one's may not be real.", "This is the lowest state found from nine collinear starts. The list's distances and energies, per magnetic atom, are from rougher runs with fewer k-points, on the structure relaxed from parallel spins. With the two compared states relaxed and with the full k-points, this state lies 10.7 meV per magnetic atom below parallel spins. Most of the moment lies outside the spheres of the atoms that count as magnetic, so these energies aren't couplings between those atoms' spins. The atoms that count as magnetic here are 1/4 of the La."]}}